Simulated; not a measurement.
{"title": "C₂H₅* + H* → C₂H₆(g), at two top atoms that face each other across a trough (Al–C₂H₅ and As–H) on AlAs(110)", "sort": "recombinative desorption", "process": "epitaxy on AlAs from the vapour, or its doping, pretreatment or contamination", "equation": "C₂H₅* + H* → C₂H₆(g)", "surface": "AlAs(110): unreconstructed, and the face of cleavage rather than the usual one of growth. It is clean but for the reacting site. The site is two top atoms that face each other across a trough (Al and As), of which the first bears C₂H₅ and the second H. In the equation, * marks a group on the surface.", "series": [{"series": "recombinative desorption, as the reaction changes (crystal: AlAs; face: (110); cover of the other sites: none; site: two top atoms that face each other across a trough)", "what_changes": "the reaction", "here": "C₂H₅* + H* → C₂H₆(g), at two top atoms that face each other across a trough (Al–C₂H₅ and As–H)"}, {"series": "recombinative desorption, as the crystal changes (reaction: C₂H₅* + H* → C₂H₆(g); face: (110); cover of the other sites: none; site: two top atoms that face each other across a trough)", "what_changes": "the crystal", "here": "AlAs, at two top atoms that face each other across a trough (Al–C₂H₅ and As–H)"}, {"series": "recombinative desorption, as the site changes (reaction: C₂H₅* + H* → C₂H₆(g); crystal: AlAs; face: (110); cover of the other sites: none)", "what_changes": "the site", "here": "at two top atoms that face each other across a trough (Al–C₂H₅ and As–H)"}], "method": {"slab": "The slab has 5 atomic layers, and was built at the bulk's r²SCAN+rVV10 lattice constants. Its lowest layer is held, as is the underside's ending of H. The top's reconstruction and cover were chosen, and weren't tested against others. For this record DFT relaxed all but the 24 held atoms of the slab's 80 (Al₃₀As₃₀C₂H₁₈), in a periodic cell of 12.02 by 11.33 Å at 90° (1.36 nm²) that is 27.5 Å high.", "dft": "Plane-wave PAW DFT in our DFT code, with a cutoff of 510 eV (around which the plane waves fade out), a 2×2 mesh of k-points shifted from Γ by 0.5 and 0.5 of a step, Gaussian smearing of 0.02 eV and a dipole correction. Each gas is one molecule in a box, at the same cutoff. Structures were converged on r²SCAN+rVV10's own forces, to 0.03 eV/Å unless a doubt says otherwise, by our optimiser, in which a learned potential only chooses the next point. Each energy is then a single point with a search for lower electronic states, magnetic ones included. The values in HSE06-D3(BJ), rev-vdW-DF2, RPBE and ωB97M-V are such single points on r²SCAN+rVV10's structures, and not those methods' own minima or saddles. RPBE has no dispersion term, so can put a state that dispersion binds, as it does a large adsorbed molecule, far too high.", "search": "Paths were searched with the potential PET-MAD (PET-MAD-S 1.6, learned from r²SCAN without spin), with D3(BJ) added. From 1 choice of reacting atoms it relaxed 101 poses with the bonds half made, tried to climb from 7 of them to saddles, and drove the bonds from 10 other starts, and found 10 paths, repeats included. 2 of the lowest paths were then tried in DFT. The record gives one that runs downhill from the gas if there is one, and otherwise the lowest, preferring those without side reactions. Each saddle has a negative curvature in DFT, and was followed down on both sides. A lower path, or another reaction altogether, may exist.", "zero_point_terms": "They are harmonic, from the vibrations of 16 atoms at and around the reacting bonds, with all the others held. Each is for r²SCAN+rVV10's own states, and needn't suit a method whose value is between others.", "warnings": "The optimiser's points go through the program's interface for dynamics, which can warn of a trajectory's energy whenever the search jumps to an unrelated structure. A real change of electronic state at a given structure shows against its single point, and is then listed as a doubt."}, "known_errors": ["This sort of step missed our check against measurements. Against 6 measured barriers to the desorption of H₂ from Si, Ge and diamond, and of HCl and HBr from Ge, with zero-point terms added and the lowest of our mechanisms for each, r²SCAN+rVV10 was off by 0.33 eV on average (15% of their mean size), and too high in 4. On the same structures the error was 0.34 eV (15%) in HSE06-D3(BJ), 0.43 eV (19%) in rev-vdW-DF2, 0.49 eV (21%) in RPBE. Of 8 differences over 0.3 eV between those cases, r²SCAN+rVV10 had the right sign in 8, and was off by 0.63 eV (39%) on average. Most of the references rest on desorption peaks with an assumed prefactor, and are uncertain by about 15%. The largest misses, on diamond, are each for one mechanism. ", "In 94 random steps of this kind, a second search with two to four times the tries found a path more than 0.1 eV lower, or one with no barrier, in 6, where barriers averaged 1.0 eV. Six slower ones hadn't ended, and neither search can find a mechanism that wasn't among its routes.", "On our structures, mostly of non-metals, VASP's single points repeated 133 of r²SCAN+rVV10's barriers to 0.008 eV on average (1% of their mean size), and 159 reaction energies to 0.012 eV (1%). A finer k-mesh moved such values by under 0.01 eV on average (under 1%), and by 0.17 eV at most.", "Energies are electronic ones, extrapolated to no smearing, with no zero-point, thermal or entropy terms and no spin–orbit coupling. They hold for this slab and coverage, and the slab's size wasn't varied for this case."], "reacting_bonds": {"site_and_mechanism": "the two groups join and leave", "bonds_to_form": ["C74–H73"], "bonds_to_break": ["Al8–C74", "As10–H73"]}, "outcome": "One saddle was found on the path.", "values": [{"quantity": "barrier", "definition": "The energy of the saddle less that of the surface before the step.", "eV": {"r²SCAN+rVV10": 0.93, "HSE06-D3(BJ)": 0.98, "rev-vdW-DF2": 0.92, "RPBE": 1.01, "ωB97M-V": 1.24}, "agreement": "The slab's 4 methods with dispersion span 0.32 eV, or 34% of r²SCAN+rVV10's value.", "zero_point_term_to_add_eV": {"r²SCAN+rVV10": -0.07}}, {"quantity": "reverse barrier", "definition": "The energy of the saddle less that of the path's end.", "eV": {"r²SCAN+rVV10": 1.64, "HSE06-D3(BJ)": 1.7, "rev-vdW-DF2": 1.61, "RPBE": 1.79, "ωB97M-V": 1.98}, "agreement": "The slab's 4 methods with dispersion span 0.37 eV, or 23% of r²SCAN+rVV10's value.", "zero_point_term_to_add_eV": {"r²SCAN+rVV10": -0.16}}, {"quantity": "reaction energy", "definition": "The energy of the products apart less that of the surface before the step. It's negative where the step releases energy. The surface after is the lowest of 2 relaxed forms.", "eV": {"r²SCAN+rVV10": -0.42, "HSE06-D3(BJ)": -0.36, "rev-vdW-DF2": -0.46, "RPBE": -0.99, "ωB97M-V": -0.38}, "agreement": "The slab's 4 methods with dispersion agree on the sign, and span 0.10 eV, or 24% of r²SCAN+rVV10's value. RPBE, without dispersion, has the same sign as r²SCAN+rVV10.", "zero_point_term_to_add_eV": {"r²SCAN+rVV10": 0.08}}, {"quantity": "reaction energy before anything leaves", "definition": "The energy of the path's end less that of the surface before the step.", "eV": {"r²SCAN+rVV10": -0.7, "HSE06-D3(BJ)": -0.72, "rev-vdW-DF2": -0.69, "RPBE": -0.78, "ωB97M-V": -0.74}, "agreement": "The slab's 4 methods with dispersion agree on the sign, and span 0.05 eV, or 7% of r²SCAN+rVV10's value. RPBE, without dispersion, has the same sign as r²SCAN+rVV10.", "zero_point_term_to_add_eV": {"r²SCAN+rVV10": 0.09}}, {"quantity": "desorption energy of what leaves", "definition": "The energy of the products apart less that of the path's end. It includes the surface's relaxation afterwards, and no barrier to it was searched for.", "eV": {"r²SCAN+rVV10": 0.29, "HSE06-D3(BJ)": 0.36, "rev-vdW-DF2": 0.23, "RPBE": -0.2, "ωB97M-V": 0.35}, "agreement": "The slab's 4 methods with dispersion agree on the sign, and span 0.13 eV, or 45% of r²SCAN+rVV10's value. RPBE, without dispersion, has the opposite sign to r²SCAN+rVV10.", "zero_point_term_to_add_eV": {"r²SCAN+rVV10": -0.02}}], "rate_constants": {"about": "log₁₀ of rates in s⁻¹ over one saddle at one site, by harmonic transition-state theory. Each takes its method's energies, and r²SCAN+rVV10's quantum vibrations of the atoms that the zero-point terms cover, with those under 50 cm⁻¹ raised to that. The spread is that of the methods with dispersion. It isn't the whole error, since tunnelling, other paths, anharmonic motion and the other atoms' entropy are left out. None is given where a barrier is too low for the theory, or from a molecule that the method binds by under 3kT. They haven't been checked against measurements, and aren't rates of growth or etching.", "tables": [{"of": "From the surface before the step over the saddle.", "rates": [{"celsius": 400, "log10_per_second": {"r²SCAN+rVV10": 5.9, "HSE06-D3(BJ)": 5.5, "rev-vdW-DF2": 6.0, "RPBE": 5.3, "ωB97M-V": 3.6}, "spread_in_decades": 2.4}, {"celsius": 550, "log10_per_second": {"r²SCAN+rVV10": 7.1, "HSE06-D3(BJ)": 6.8, "rev-vdW-DF2": 7.2, "RPBE": 6.6, "ωB97M-V": 5.2}, "spread_in_decades": 2.0}, {"celsius": 700, "log10_per_second": {"r²SCAN+rVV10": 7.9, "HSE06-D3(BJ)": 7.7, "rev-vdW-DF2": 8.0, "RPBE": 7.5, "ωB97M-V": 6.3}, "spread_in_decades": 1.7}]}, {"of": "Backwards from the path's end over the saddle. The molecule can desorb instead, so this doesn't rank gases by how readily they react.", "rates": [{"celsius": 400, "log10_per_second": {"r²SCAN+rVV10": 0.3, "HSE06-D3(BJ)": -0.2, "rev-vdW-DF2": 0.5, "RPBE": null, "ωB97M-V": -2.3}, "spread_in_decades": 2.8}, {"celsius": 550, "log10_per_second": {"r²SCAN+rVV10": 2.3, "HSE06-D3(BJ)": 1.9, "rev-vdW-DF2": null, "RPBE": null, "ωB97M-V": 0.2}}, {"celsius": 700, "log10_per_second": {"r²SCAN+rVV10": 3.8, "HSE06-D3(BJ)": 3.4, "rev-vdW-DF2": null, "RPBE": null, "ωB97M-V": 2.0}}]}]}, "states": {"about": "All of these are r²SCAN+rVV10's, unless a key names another method. An atom's number is its place in the cell, and a bonded neighbour is any atom within about 1.3 times the sum of the covalent radii, which at a saddle can be a mere contact. Energies count from the surface before the step, with any arriving gas far away. An imaginary wavenumber is from DFT's curvature along a direction that the optimiser's model gave, so its size is a lower limit. A slab's gap and edges are those of the whole thin slab at its k-points, surface states and underside included, so they aren't the material's own. Those points omit Γ, so they can overstate even the slab's gap, and serve only to compare states. Where a molecule has no bound empty level, its LUMO is a state of its box. The dipole is the whole cell's, and is positive where its positive end is on top.", "in_order": [{"state": "the surface before the step", "is": "a minimum", "energy_eV": 0.0, "lengths_Å": {"C74–H73": 3.16, "Al8–C74": 1.98, "As10–H73": 1.5}, "bonded_neighbours_Å": {"Al8": "C74 1.98, As5 2.49, As4 2.50, As20 2.52", "As10": "H73 1.50, Al1 2.46, Al2 2.46, Al22 2.53", "H73": "As10 1.50", "C74": "H79 1.10, H80 1.10, C75 1.53, Al8 1.98"}, "bader_charges_e": {"Al8": 2.16, "As10": -1.25, "H73": -0.18, "C74": -0.66}, "gap_eV": {"r²SCAN+rVV10": 1.74, "HSE06-D3(BJ)": 2.12}, "band_edges_from_the_vacuum_eV": {"r²SCAN+rVV10": {"highest_filled": -5.58, "lowest_empty": -3.84}, "HSE06-D3(BJ)": {"highest_filled": -5.81, "lowest_empty": -3.7}}, "dipole_e_Å": 0.08}, {"state": "the path's start", "is": "a minimum", "energy_eV": 0.0, "lengths_Å": {"C74–H73": 3.06, "Al8–C74": 1.98, "As10–H73": 1.5}}, {"state": "the saddle", "is": "a saddle", "energy_eV": 0.93, "lengths_Å": {"C74–H73": 1.53, "Al8–C74": 2.11, "As10–H73": 1.81}, "angles_deg": {"Al8–C74–H73": 129, "As10–H73–C74": 161}, "imaginary_wavenumber_per_cm": 1154, "bonded_neighbours_Å": {"Al8": "C74 2.11, As4 2.48, As5 2.48, As20 2.49", "As10": "H73 1.81, Al2 2.42, Al1 2.45, Al22 2.52", "H73": "As10 1.81", "C74": "H79 1.09, H80 1.09, C75 1.51, Al8 2.11"}, "bader_charges_e": {"Al8": 2.12, "As10": -1.73, "H73": 0.15, "C74": -0.67}, "gap_eV": {"r²SCAN+rVV10": 1.8, "HSE06-D3(BJ)": 2.16}, "dipole_e_Å": 0.26}, {"state": "the path's end", "is": "a minimum", "energy_eV": -0.7, "lengths_Å": {"C74–H73": 1.09, "Al8–C74": 2.88, "As10–H73": 3.5}, "bonded_neighbours_Å": {"Al8": "As20 2.42, As4 2.42, As5 2.43", "As10": "Al1 2.41, Al2 2.41, Al22 2.46", "H73": "C74 1.09", "C74": "H73 1.09, H80 1.10, H79 1.10, C75 1.52"}, "bader_charges_e": {"Al8": 2.01, "As10": -1.93, "H73": 0.03, "C74": -0.01}, "gap_eV": {"r²SCAN+rVV10": 1.88, "HSE06-D3(BJ)": 2.23}, "dipole_e_Å": 0.25}, {"state": "the surface after the step", "is": "a minimum", "bonded_neighbours_Å": {"Al8": "As5 2.41, As4 2.41, As20 2.41", "As10": "Al1 2.41, Al2 2.41, Al22 2.46"}, "bader_charges_e": {"Al8": 1.97, "As10": -1.92}, "gap_eV": {"r²SCAN+rVV10": 1.86, "HSE06-D3(BJ)": 2.21}, "band_edges_from_the_vacuum_eV": {"r²SCAN+rVV10": {"highest_filled": -5.8, "lowest_empty": -3.95}, "HSE06-D3(BJ)": {"highest_filled": -6.0, "lowest_empty": -3.8}}, "dipole_e_Å": 0.06}, {"state": "the leaving gas", "is": "a molecule of C₂H₆", "lengths_Å": {"C74–H73": 1.09}, "bonded_neighbours_Å": {"H73": "C74 1.09", "C74": "H79 1.09, H73 1.09, H80 1.09, C75 1.52"}, "bader_charges_e": {"H73": -0.02, "C74": 0.06}, "homo_lumo_gap_eV": {"r²SCAN+rVV10": 8.38, "HSE06-D3(BJ)": 8.78}}]}, "structures": {"about": "Positions in Å of the reacting groups and the atoms that hold them, with the vacuum along +z. The slab is periodic in its plane, so two bonded atoms may be printed a cell apart. The minima and saddles are r²SCAN+rVV10's.", "the path's start": "Al1 -0.20 10.98 14.82; Al2 4.23 10.99 14.83; As4 2.01 3.95 15.53; As5 5.98 4.00 15.52; Al8 3.98 5.48 15.41; As10 2.01 9.97 15.15; As20 4.02 6.94 13.37; Al22 2.05 8.33 13.22; H73 2.01 9.06 16.34; C74 3.79 6.65 16.99; C75 3.97 5.94 18.34; H76 3.75 6.59 19.19; H77 3.32 5.07 18.42; H78 5.00 5.59 18.45; H79 4.47 7.51 16.92; H80 2.77 7.07 16.93", "the saddle": "Al1 -0.07 10.86 14.86; Al2 4.13 10.92 14.81; As4 1.99 3.95 15.51; As5 5.95 4.07 15.56; Al8 3.93 5.47 15.26; As10 2.06 9.79 15.37; As20 4.01 6.97 13.27; Al22 2.05 8.42 13.26; H73 2.66 8.33 16.27; C74 3.38 7.02 16.58; C75 3.33 6.79 18.07; H76 2.83 7.61 18.61; H77 2.79 5.87 18.31; H78 4.33 6.69 18.48; H79 4.15 7.69 16.18; H80 2.46 6.88 16.02", "the path's end": "Al1 -0.01 10.85 14.84; Al2 4.01 10.85 14.84; As4 2.00 4.00 15.51; As5 6.01 4.00 15.51; Al8 4.01 5.24 14.94; As10 2.00 9.69 15.50; As20 4.01 7.02 13.30; Al22 2.01 8.45 13.38; H73 4.03 7.85 17.67; C74 3.96 6.81 17.35; C75 4.04 5.82 18.51; H76 3.23 6.00 19.22; H77 3.96 4.79 18.17; H78 4.99 5.92 19.04; H79 4.80 6.68 16.65; H80 3.00 6.73 16.82"}, "run_times": ["relaxations with the learned potential PET-MAD and D3(BJ) (80 atoms): 45 s on 8 vCPUs (Intel Xeon).", "search for the step's paths with the learned potential PET-MAD and D3(BJ) (80 atoms): 818 s on 16 vCPUs (AMD EPYC).", "r²SCAN+rVV10 relaxation in our DFT code, with the learned potential PET-MAD choosing the steps, 3 runs (72 to 80 atoms): 43 to 99 s each on 16 vCPUs (AMD EPYC, Intel Xeon 6975P-C).", "r²SCAN+rVV10 single point in our DFT code, with a search for lower electronic states, 7 runs (72 to 80 atoms): 87 to 197 s each on 16 vCPUs (AMD EPYC, Intel Xeon).", "r²SCAN+rVV10 search for saddles and their ends in our DFT code, with the learned potential PET-MAD choosing the steps (80 atoms): 1,130 s on 16 vCPUs (Intel Xeon).", "r²SCAN+rVV10 relaxation of a molecule in our DFT code, with the learned potential PET-MAD choosing the steps (8 atoms): 67 s on 8 vCPUs (Intel Xeon).", "r²SCAN+rVV10 single point of a molecule in our DFT code, with a search for lower electronic states (8 atoms): 79 s on 8 vCPUs (Intel Xeon).", "rev-vdW-DF2 single point of a molecule in our DFT code, with a search for lower electronic states (8 atoms): 12 s on 8 vCPUs (AMD EPYC).", "RPBE single point of a molecule in our DFT code, with a search for lower electronic states (8 atoms): 8 s on 8 vCPUs (AMD EPYC).", "HSE06-D3(BJ) single point of a molecule in our DFT code, with a search for lower electronic states (8 atoms): 14 s on 8 vCPUs (AMD EPYC).", "ωB97M-V single point of a molecule in our DFT code, with a search for lower electronic states (8 atoms): 38 s on 8 vCPUs (AMD EPYC).", "rev-vdW-DF2 single point in our DFT code, with a search for lower electronic states (80 atoms): 143 s on 16 vCPUs (Intel Xeon).", "RPBE single point in our DFT code, with a search for lower electronic states (80 atoms): 67 s on 16 vCPUs (AMD EPYC).", "HSE06-D3(BJ) single point in our DFT code, with a search for lower electronic states (80 atoms): 20 s on one H100.", "ωB97M-V single point in our DFT code, with a search for lower electronic states (80 atoms): 55 s on one H100.", "rev-vdW-DF2 single points on 3 structures in our DFT code, with a search for lower electronic states (80 atoms): 355 s on 16 vCPUs (Intel Xeon).", "RPBE single points on 3 structures in our DFT code, with a search for lower electronic states (80 atoms): 177 s on 16 vCPUs (AMD EPYC).", "HSE06-D3(BJ) single points on 3 structures in our DFT code, with a search for lower electronic states (80 atoms): 1,775 s on 16 vCPUs (AMD EPYC).", "ωB97M-V single points on 3 structures in our DFT code, with a search for lower electronic states (80 atoms): 152 s on one H100.", "r²SCAN+rVV10 force constants by finite differences in our DFT code, 4 runs (72 to 80 atoms): 521 to 3,251 s each on 16 vCPUs (AMD EPYC, Intel Xeon).", "r²SCAN+rVV10 force constants by finite differences in our DFT code (8 atoms): 464 s on 8 vCPUs (Intel Xeon)."]}